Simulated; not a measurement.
{"formula": "GdIr2", "space_group": "Fd-3m", "property": "relaxed structure and ground state", "method": {"name": "optB88-vdW", "program": "VASP 6.6.1", "in_general": "The crystal is relaxed with density functional theory in VASP, a plane-wave PAW code, using optB88-vdW, a nonlocal van der Waals functional, with spin. DFT starts from a learned potential's guess (PET-MAD or PET-OMat) where that lies near the starting structure, and from the starting structure too where the guess goes far. A few collinear magnetic orders are tried wherever a moment survives, and the relaxation keeps the starting symmetry unless such an order lowers it. All this is at 0 K, for perfectly ordered crystals, without zero-point energy, spin–orbit coupling or a Hubbard U. VASP gives the energies, forces and stresses, and our own optimiser moves the atoms and the cell, with the stress corrected for the finite cutoff."}, "caution": "Some of these results are doubtful; see the notes after them.", "values": {"volume_Å3_per_atom": 18.36, "density_g_per_cm3": 16.33, "formation_energy_eV_per_atom": -0.85, "band_gap_eV": 0.0, "magnetic_order": "ferromagnetic", "net_spin_moment_μB_per_formula_unit": 7.02, "largest_atomic_spin_moment_μB": 6.97}, "structure": {"origin_choice": 2, "cell": {"a": 7.61}, "sites": [["Gd", "8a", 0.125, 0.125, 0.125], ["Ir", "16d", 0.5, 0.5, 0.5]], "relaxed_in": "optB88-vdW", "starting_structure": "a measured one from the Crystallography Open Database", "before_relaxation": {"space_group": "Fd-3m", "origin_choice": 2, "cell": {"a": 7.55}, "sites": [["Gd", "8a", 0.125, 0.125, 0.125], ["Ir", "16d", 0.5, 0.5, 0.5]]}}, "measured": ["Measured at an unlisted temperature: a = 7.550 Å (Compton and Matthias, Acta Crystallographica 12, 651, 1959; COD 2310173). The relaxed volume is 2.4% larger."], "notes_on_the_results": {"notes": ["Relaxed GdIr₂: space group Fd-3m, 6 atoms in the primitive cell, 18.36 Å³ per atom, 16.33 g/cm³", "Neighbours: Gd has 12 Ir at 3.15 Å and 4 Gd at 3.30 Å. Ir has 6 Ir at 2.69 Å and 6 Gd at 3.15 Å [icosahedron].", "Formation energy: −0.850 eV per atom, from hcp Gd (space group P6_3/mmc, antiferromagnetic in optB88-vdW, unlike the real metal) and fcc Ir (space group Fm-3m).", "Magnetism: undecided, since the lowest states are too close to rank with confidence. One has opposed spins and no net moment, and the results here are for another, which is ferromagnetic, with a net moment of 7.02 μB per formula unit (μ₀M = 1.485 T). The moments within atomic spheres, whose radii are about 0.4 of each atom's shortest bond and so grow with it, are Gd 6.97 μB.", "This is the lowest state found from five collinear starts. On the structure relaxed from parallel spins, rougher runs with fewer k-points give the states these energies in meV per Gd, by the share of Gd–Gd pairs that are opposed: parallel, 0; 3/4 at 3.30 Å, +4.4; half at 3.30 Å, +5.2; 1/4 at 3.30 Å, +6.1; all at 3.30 Å, +7.1. With the full k-points, and relaxed only where that promised a gain, the best other state lies 4.6 meV per Gd higher.", "Band gap (optB88-vdW): none, so it is a metal. The density of states at the Fermi level, averaged over about 0.1 eV, is 0.48 per eV per atom. Its spin polarisation is 1%, in favour of the majority spin."]}, "run_times": {"this_calculation": ["VASP, optB88-vdW single point, 9 runs (spin-polarised): from 38 s (6 atoms, 4×4×4 k-mesh, light settings) to 19 min (12 atoms, 256 k-points) on 16 vCPUs, summing to 40 min.", "The learned potential PET-OMat, finite-difference Hessian to precondition DFT's relaxation (6 atoms): 9 s on 4 vCPUs (AMD EPYC).", "VASP, optB88-vdW relaxation (6 atoms, 6×6×6 k-mesh, spin-polarised, 3 steps): 4.5 min on 16 vCPUs (AMD EPYC).", "VASP, optB88-vdW single point with band energies (6 atoms, 8×8×8 k-mesh, bands at 45 k-points, spin-polarised): 3.4 min on 16 vCPUs (AMD EPYC).", "Together these used 13 vCPU-hours."]}}